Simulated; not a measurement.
{"formula": "Ba3HfS5", "space_group": "I4/mcm", "property": "phonon spectrum", "method": {"name": "harmonic phonons by finite displacements in r²SCAN+rVV10", "program": "Our DFT code for the forces and phonopy 4.13 for the interpolation, with our own scripts for the force constants and sums", "known_error": "In our tests of r²SCAN, 11 of 136 crystals with a measured structure had an imaginary mode, and in 7 crystals whose lowest mode was at 20i to 73i cm⁻¹, VASP's lay within 9 cm⁻¹ of it."}, "notes": ["The force constants are from frozen waves at 4 distinct wavevectors, on a superlattice that is at least 16 Å across.", "The LO–TO splitting is from Born charges and ε∞ found by perturbation theory in our DFT code with r²SCAN.", "The optical frequencies at Γ are without the shift of the longitudinal modes.", "The zone's boundary is listed only where a wave doubles the cell.", "The dispersion's lines are in the reciprocal axes of the conventional cell, and run from Γ up to the wave that doubles the primitive cell. A point with * is interpolated, which is least sure for the lowest branches, and can make a real mode imaginary. At ζ = 0 the longitudinal modes have their shift for that direction.", "A negative frequency is an imaginary one.", "Wavevectors q are in the reciprocal axes of the conventional cell.", "The values leave out spin–orbit coupling.", "The remaining notes are on the crystal's structure and ground state.", "The gap in r²SCAN+rVV10 is typically 20 to 30% too narrow, by our tests."], "caution": "Some of these results are doubtful; see the notes after them.", "values": {"has_imaginary_modes": true, "most_imaginary_frequency_cm-1": -49, "most_imaginary_at": "q = (0, 0, 1)", "highest_frequency_cm-1": 429, "optical_frequencies_at_gamma_cm-1": [-22, 35, 51, 51, 67, 67, 67, 72, 72, 76, 76, 81, 81, 85, 85, 90, 93, 98, 104, 105, 108, 108, 111, 111, 113, 118, 118, 125, 135, 139, 139, 144, 148, 156, 164, 164, 177, 184, 184, 189, 194, 211, 211, 394, 394, 398, 399, 400, 400, 420, 423], "highest_longitudinal_frequency_at_gamma_cm-1": 429, "frequencies_at_zone_boundary_cm-1": {"q = (0, 0, 1)": [-49, 47, 47, 49, 51, 51, 54, 64, 64, 66, 79, 79, 80, 80, 83, 84, 84, 90, 94, 96, 96, 98, 101, 101, 104, 106, 114, 117, 117, 127, 132, 139, 144, 144, 145, 159, 160, 162, 162, 162, 180, 185, 185, 201, 209, 209, 392, 392, 395, 404, 404, 422, 426, 427], "q = (1/2, 1/2, 0)": [-31, 28, 36, 53, 55, 62, 63, 65, 65, 67, 71, 71, 73, 76, 79, 82, 85, 90, 92, 92, 98, 102, 102, 106, 108, 109, 112, 120, 121, 125, 128, 128, 139, 139, 149, 150, 150, 155, 175, 176, 181, 182, 189, 190, 211, 227, 391, 394, 397, 403, 406, 409, 423, 426], "q = (1/2, 0, 1/2)": [22, 22, 40, 40, 47, 47, 68, 68, 70, 70, 74, 74, 78, 78, 80, 80, 91, 91, 95, 95, 98, 98, 101, 101, 105, 105, 111, 111, 121, 121, 126, 126, 140, 140, 151, 151, 159, 159, 176, 176, 182, 182, 201, 201, 208, 208, 393, 393, 400, 400, 411, 411, 424, 424]}, "dispersion_cm-1": {"(ζ, 0, 0)": {"ζ = 0": [-22, 0, 0, 0, 35, 51, 51, 67, 67, 67, 71, 72, 76, 78, 81, 81, 85, 90, 90, 93, 98, 103, 105, 108, 108, 111, 113, 118, 118, 122, 125, 135, 139, 144, 148, 151, 156, 164, 164, 177, 184, 189, 194, 209, 211, 220, 394, 394, 398, 399, 400, 420, 422, 423], "ζ = 1/2*": [-33, 38, 40, 45, 47, 56, 63, 65, 69, 71, 71, 72, 74, 79, 80, 84, 85, 89, 93, 96, 96, 98, 103, 105, 108, 109, 112, 114, 120, 121, 123, 126, 137, 141, 149, 153, 156, 160, 174, 176, 180, 185, 199, 202, 203, 214, 392, 394, 397, 401, 410, 412, 422, 425], "ζ = 1": [-49, 47, 47, 49, 51, 51, 54, 64, 64, 66, 79, 79, 80, 80, 83, 84, 84, 90, 94, 96, 96, 98, 101, 101, 104, 106, 114, 117, 117, 127, 132, 139, 144, 144, 145, 159, 160, 162, 162, 162, 180, 185, 185, 201, 209, 209, 392, 392, 395, 404, 404, 422, 426, 427]}, "(ζ, ζ, 0)": {"ζ = 0": [-22, 0, 0, 0, 35, 51, 51, 67, 67, 67, 71, 72, 76, 78, 81, 81, 85, 90, 90, 93, 98, 103, 105, 108, 108, 111, 113, 118, 118, 122, 125, 135, 139, 144, 148, 151, 156, 164, 164, 177, 184, 189, 194, 209, 211, 220, 394, 394, 398, 399, 400, 420, 422, 423], "ζ = 1/4*": [-26, 29, 36, 37, 39, 47, 65, 66, 66, 69, 71, 72, 74, 78, 86, 86, 86, 88, 91, 92, 98, 99, 100, 100, 105, 108, 116, 119, 122, 122, 125, 132, 135, 143, 148, 152, 156, 158, 175, 175, 182, 187, 187, 201, 211, 224, 392, 394, 398, 401, 402, 414, 423, 425], "ζ = 1/2": [-31, 28, 36, 53, 55, 62, 63, 65, 65, 67, 71, 71, 73, 76, 79, 82, 85, 90, 92, 92, 98, 102, 102, 106, 108, 109, 112, 120, 121, 125, 128, 128, 139, 139, 149, 150, 150, 155, 175, 176, 181, 182, 189, 190, 211, 227, 391, 394, 397, 403, 406, 409, 423, 426]}, "(0, 0, ζ)": {"ζ = 0": [0, 0, 0, 35, 46, 51, 51, 67, 67, 67, 71, 71, 76, 76, 81, 81, 85, 85, 90, 93, 98, 105, 106, 108, 108, 111, 111, 113, 118, 118, 135, 139, 139, 144, 148, 155, 164, 164, 176, 177, 184, 184, 189, 194, 211, 211, 394, 394, 399, 400, 400, 420, 423, 429], "ζ = 1/2*": [-9, 28, 28, 40, 54, 54, 57, 59, 67, 69, 69, 70, 70, 80, 80, 82, 82, 90, 92, 95, 103, 103, 103, 105, 108, 108, 111, 117, 117, 125, 134, 137, 141, 141, 150, 153, 163, 163, 168, 170, 185, 185, 185, 199, 210, 210, 393, 393, 397, 402, 402, 421, 424, 428], "ζ = 1": [-49, 47, 47, 49, 51, 51, 54, 64, 64, 66, 79, 79, 80, 80, 83, 84, 84, 90, 94, 96, 96, 98, 101, 101, 104, 106, 114, 117, 117, 127, 132, 139, 144, 144, 145, 159, 160, 162, 162, 162, 180, 185, 185, 201, 209, 209, 392, 392, 395, 404, 404, 422, 426, 427]}}, "density_of_states": {"bin_width_cm-1": 25, "percent_of_modes": [1, 6, 14, 17, 15, 9, 7, 8, 4, 0, 0, 0, 0, 0, 0, 6, 8, 1], "percent_imaginary": 1.4}, "mean_frequency_cm-1": null, "zero_point_energy_meV_per_atom": null, "vibrational_entropy_J_per_K_mol_atoms": null, "isochoric_heat_capacity_J_per_K_mol_atoms": null}, "structure": {"cell": {"a": 8.427, "c": 14.38}, "sites": [["Ba", "4a", 0, 0, 0.25], ["Ba", "8h", 0.1606, 0.6606, 0], ["Hf", "4b", 0, 0.5, 0.25], ["S", "4c", 0, 0, 0], ["S", "16l", 0.1554, 0.6554, 0.3507]], "relaxed_in": "r²SCAN+rVV10", "starting_structure": "a calculated one from the Alexandria database"}, "ground_state": {"method": "r²SCAN+rVV10", "program": "our DFT code", "energy_above_hull_meV_per_atom": 75, "magnetic_order": "none"}, "notes_on_the_results": {"notes": ["There are imaginary modes at 3 of the 4 wavevectors that were calculated. The lowest calculated mode is 49i cm⁻¹ at the zone-boundary point q = (0, 0, 1). It has 62% of its kinetic energy on S and 38% on Ba. S moves furthest. So the crystal would distort at 0 K, unless zero-point motion prevents it. Heat can make such a structure stable, which harmonic phonons can't show.", "The sums over the modes don't count as values, since they need every mode to be real. With every imaginary mode, which is 1.4% of all, taken as a real one of the same size, the sums over the zone give a mean frequency of 155 cm⁻¹, a zero-point energy of 28.8 meV per atom, and at 298 K an entropy of 39.1 and a heat capacity of 23.4 J/(K·mol of atoms). The lowest gap in the spectrum runs from 227 to 391 cm⁻¹."]}, "run_times": {"this_property": ["Our DFT code, r²SCAN+rVV10 single point (18 atoms, 4×4×4 k-mesh): 24 s on 4 vCPUs (AMD EPYC).", "Our DFT code, r²SCAN+rVV10 single point, 41 runs: from 16 s (18 atoms, 4×4×4 k-mesh) to 95 s (36 atoms, 32 k-points) on 16 vCPUs, summing to 22 min.", "Our DFT code, r²SCAN DFPT permittivity and Born charges with their ground state (18 atoms, 32 k-points, further k-points of its own for the field's response): 18 s on 16 vCPUs (AMD EPYC).", "phonopy, phonon spectrum and thermal properties from given force constants (18 atoms): 5 s on 4 vCPUs (AMD EPYC).", "phonopy, phonon density of states from given force constants (18 atoms): 3 s on 4 vCPUs (AMD EPYC).", "phonopy, phonon dispersion from given force constants (18 atoms): 2 s on 4 vCPUs (AMD EPYC).", "Together these used 5.9 vCPU-hours."]}}